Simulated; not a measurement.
{"formula": "Ba2NiOsO6", "space_group": "Fm-3m", "property": "magnetic ordering temperature, exchange couplings and magnons", "method": {"name": "r²SCAN linear response, with a classical Monte Carlo", "program": "The DFT code and UppASD 6.0.2"}, "notes": ["These values belong to the calculated collinear order, which may well not be the real one, and another order would have others.", "The spins are turned slightly, with all the electrons free to relax, and the energy is mapped on E = −Σ J e·e over pairs of unit vectors, so a positive J favours parallel spins.", "The response leaves out the U with which the crystal was relaxed.", "The model leaves out anisotropy, which can hold a collinear order against a small gain.", "The Curie–Weiss temperature is much rougher than an ordering temperature, and can have the wrong sign where couplings compete.", "A coupling's neighbours are the number of such pairs that an atom of its first site has, on average.", "The values leave out spin–orbit coupling.", "The remaining notes are on the crystal's structure and ground state.", "The magnetic orders were compared without spin–orbit coupling, which is strong on Os, and can change which is lowest.", "r²SCAN+U can choose the wrong magnetic order, or give one to a crystal that really has none."], "caution": "Some of these results are doubtful; see the notes after them.", "structure": {"cell": {"a": 8.053}, "sites": [["Ba", "8c", 0.25, 0.25, 0.25], ["Ni", "4a", 0, 0, 0], ["Os", "4b", 0.5, 0.5, 0.5], ["O", "24e", 0.2601, 0, 0]], "relaxed_in": "r²SCAN+U (U = 2.4 eV on Ni)", "starting_structure": "a calculated one from the Open Quantum Materials Database"}, "values": {"curie_temperature_K": null, "mean_field_temperature_K": null, "curie_weiss_temperature_K": 217, "model_keeps_the_order": false, "magnon_bandwidth_meV": null, "mean_spins_with_what_they_induce_μB": {"Ni": 2.0, "Os": 2.0}, "chief_couplings": [{"pair": "Ni–Os", "distance_Å": 4.03, "neighbours": 6, "J_meV": 8.9}, {"pair": "Ni–Ni", "distance_Å": 5.69, "neighbours": 12, "J_meV": -0.45}, {"pair": "Ni–Ni", "distance_Å": 8.05, "neighbours": 6, "J_meV": -5.2}, {"pair": "Os–Os", "distance_Å": 5.69, "neighbours": 12, "J_meV": 2.9}, {"pair": "Os–Os", "distance_Å": 8.05, "neighbours": 6, "J_meV": 2.4}]}, "ground_state": {"method": "r²SCAN+U", "program": "dft", "energy_above_hull_meV_per_atom": 0, "magnetic_order": "ferromagnetic"}, "notes_on_the_results": {"notes": ["An oxide or a halide without a gap is often a false metal, whose couplings can be far from the real crystal's.", "In this calculation it is a metal. The moment on O (0.15 μB) counts as induced, and not as a spin. Induced moments are by Hirshfeld's partitioning.", "All of one atom's couplings add up to: Ni +15.5, Os +96.7 meV. The model fades them out between 12 and 24 Å, and each sum is of the faded ones, though the chief couplings are given whole.", "Cooled in UppASD, the model ends in a spiral or canted state, 0.92 meV per spin below this order. That gain is 3.2% of the cooled state's energy. In that state the Ni–Os pairs at 4.03 Å that are parallel in this order have a mean cosine of +0.77, and the Ni–Ni pairs at 8.05 Å that are parallel in this order have a mean cosine of +0.18.", "In a classical Monte Carlo (UppASD) the cooled state orders at 196 K, against 271 K in mean field. Since that state isn't the collinear order that was calculated, neither of its temperatures is given as a value. Couplings from small turns may not hold so far from the calculated order, so they suggest only that turning some spins would lower it.", "The response is on a k-mesh of 729 points, with a smearing of 0.1 eV.", "A metal's distant couplings converge slowly. In our test on 142 metals of up to 16 atoms, by the force theorem, a k-mesh 1.5 times as fine, with the couplings faded out by 36 Å, changed the mean-field temperature by a median 1%. It changed those stiffnesses and magnon speeds that we would give as values by a median 3%, and one in ten by over 14%, and it reversed the order's stability against small turns in 9 of the metals.", "The remaining notes are on the crystal's structure and ground state.", "The Os ions lie on a symmetry axis and, by a rough count from the net moment, may have their d level partly filled. Uniform strains that split it led to no clearly lower state, but no run started from a Jahn–Teller distortion that alternates from ion to ion. So r²SCAN+U could have missed a gap that needs such a distortion, or an order of the orbitals or charges.", "The crystal comes out as a metal with its U, which suits insulators: a U favours moments, and an order of charges or orbitals that would open a gap can be missed."]}, "run_times": {"this_property": ["r²SCAN single point (10 atoms, 5×5×5 k-mesh, spin-polarised, light settings): 8 s on 4 vCPUs (AMD EPYC).", "r²SCAN single point with exchange couplings (10 atoms, 9×9×9 k-mesh, spin-polarised): 8.3 min on 4 vCPUs (Intel Xeon).", "UppASD, classical Heisenberg Monte Carlo temperature scan with the model's ground state (2 spins and 894 couplings per cell, supercells of some thousands of spins): 5.2 min on 2 vCPUs (AMD EPYC).", "Together these used 44 vCPU-minutes."]}}